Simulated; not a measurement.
{"formula": "La2MgPd4Ga3", "space_group": "P-4m2", "property": "electric field gradients and quadrupole couplings", "method": {"name": "r²SCAN", "program": "our DFT code", "known_error": "In our tests on 74 crystals, 83 quadrupole couplings of various elements lay typically 10% from the measured ones, and within 25% four times in five, though small ones can be far off."}, "notes": ["The gradients are for atoms at rest. Vzz is the tensor's principal value of largest size. A coupling is the size of eQVzz/h, for the isotope's tabulated quadrupole moment Q (Stone, IAEA, INDC(NDS)-0833, 2021). A site's number counts its element's sites in the structure's order."], "caution": "Some of these results are doubtful; see the notes after them.", "values": {"sites": {"La": {"Vzz_1e21_V_per_m2": -4.34, "asymmetry": 0.44, "isotope": "139La", "quadrupole_coupling_size_MHz": 21.6, "highest_NQR_line_MHz": 4.54}, "Mg": {"Vzz_1e21_V_per_m2": 0.49, "asymmetry": 0.0, "isotope": "25Mg", "quadrupole_coupling_size_MHz": 2.37, "highest_NQR_line_MHz": 0.71}, "Pd1": {"Vzz_1e21_V_per_m2": 3.88, "asymmetry": 0.0, "isotope": "105Pd", "quadrupole_coupling_size_MHz": 61.9, "highest_NQR_line_MHz": 18.6}, "Pd2": {"Vzz_1e21_V_per_m2": 3.68, "asymmetry": 0.0, "isotope": "105Pd", "quadrupole_coupling_size_MHz": 58.8, "highest_NQR_line_MHz": 17.6}, "Pd3": {"Vzz_1e21_V_per_m2": 8.86, "asymmetry": 0.18, "isotope": "105Pd", "quadrupole_coupling_size_MHz": 141, "highest_NQR_line_MHz": 42.2}, "Ga1": {"Vzz_1e21_V_per_m2": -1.9, "asymmetry": 0.0, "Vzz_axis": "along c", "isotope": "69Ga", "quadrupole_coupling_size_MHz": 7.87, "highest_NQR_line_MHz": 3.94}, "Ga2": {"Vzz_1e21_V_per_m2": -1.8, "asymmetry": 0.33, "Vzz_axis": "along c (towards a neighbouring Pd)", "isotope": "69Ga", "quadrupole_coupling_size_MHz": 7.44, "highest_NQR_line_MHz": 3.79}}}, "structure": {"cell": {"a": 4.338, "c": 10.632}, "sites": [["La", "2g", 0, 0.5, 0.2593], ["Mg", "1a", 0, 0, 0], ["Pd", "1c", 0.5, 0.5, 0.5], ["Pd", "1d", 0, 0, 0.5], ["Pd", "2g", 0, 0.5, 0.8602], ["Ga", "1b", 0.5, 0.5, 0], ["Ga", "2g", 0, 0.5, 0.6218]], "relaxed_in": "r²SCAN", "starting_structure": "a calculated one from the Alexandria database"}, "ground_state": {"method": "r²SCAN", "program": "our DFT code", "energy_above_hull_meV_per_atom": 22, "magnetic_order": "none"}, "notes_on_the_results": {"notes": ["By Löwdin's projections, Ga1's p orbital along the axis of Vzz holds 0.84 electrons, and the two across it 0.88 each on average; Ga2's p orbital along the axis of Vzz holds 0.81 electrons, and the two across it 0.76 each on average. These counts move charge from anions to cations, so they compare only between sites with like neighbours, and to about 0.03 electron. In our tests an imbalance of under 0.2 electron followed the gradient poorly.", "The gradient at Pd1, Pd2 and Pd3 is what is left of large parts that cancel. In our repeats of gradients over 0.3 × 10²¹ V/m² that passed our other checks, our DFT code's and VASP's sizes differed by over a quarter at 3 of 36 sites of Pd and 12 of 55 of Pt.", "At La, Mg, Pd1, Pd2 and Pd3, a coarser mesh of k-points may change the gradient by up to a quarter, or by 0.04 × 10²¹ V/m² where it is small."]}, "run_times": {"this_property": ["Our DFT code, r²SCAN single point with electric field gradients, 2 runs (10 atoms): 19 s (968 k-points) and 31 s (1,960 k-points) on 16 vCPUs (AMD EPYC).", "Our DFT code, r²SCAN single point (10 atoms, 432 k-points): 42 s on 4 vCPUs (AMD EPYC).", "Together these used 16 vCPU-minutes."]}}